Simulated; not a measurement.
{"formula": "Ba2Ca3", "space_group": "Cmce", "property": "relaxed structure and formation energy", "method": {"name": "r²SCAN", "program": "dft", "known_error": "On alloys and other crystals with few anions or none in our tests, it missed measured formation enthalpies by 0.05 eV per atom and volumes by 1.5% on average. Its competing phases and elements may have used any of our builds. Put on one zero, their energies agreed within 0.13 meV per atom in nine of ten, but about one magnetic run in fifty ended in another state."}, "notes": ["A learned potential took the relaxation's first steps, and DFT finished it. No distortion of lower symmetry was looked for, except any that an order of spins or orbitals brings, so the crystal may be unstable against one.", "The hull is built from a list of measured and predicted phases of these elements, in the same method. Most of those were relaxed by a learned potential and then loosely by DFT, which in a few left the potential's cell as it was.", "The states at the Fermi level are averaged over about 0.1 eV.", "A label such as Ca1 counts that element's sites, in the structure's order.", "The formation energy is relative to bcc Ba and fcc Ca.", "Our list of phases has no other structure of this formula, so none was compared."], "caution": "Some of these results are doubtful; see the notes after them.", "structure": {"cell": {"a": 6.398, "b": 14.338, "c": 11.734}, "sites": [["Ba", "8f", 0, 0.2122, 0.372], ["Ca", "4a", 0, 0, 0], ["Ca", "8f", 0, 0.0621, 0.6642]], "relaxed_in": "r²SCAN", "before_relaxation": {"source": "a calculated one from the Alexandria database", "space_group": "Cmce", "cell": {"a": 6.415, "b": 14.089, "c": 11.53}, "sites": [["Ba", "8f", 0, 0.2172, 0.3748], ["Ca", "4a", 0, 0, 0], ["Ca", "8f", 0, 0.0607, 0.6637]]}}, "values": {"formation_energy_eV_per_atom": 0.062, "energy_above_hull_meV_per_atom": 62, "cohesive_energy_eV_per_atom": 2.0, "band_gap_eV": 0.0, "states_at_fermi_level_per_eV_per_atom": 0.69, "unenhanced_sommerfeld_coefficient_mJ_per_K2_per_mol_of_atoms": 1.62, "density_g_per_cm3": 2.44, "volume_Å3_per_atom": 53.82, "magnetic_order": "antiferromagnetic", "kind_of_order_is_decided_in_this_method": true, "net_moment_μB_per_formula_unit": 0.0, "dimensions_of_bonding": 3, "is_polar": false, "nearest_neighbours_Å": {"Ca–Ca": 3.78, "Ba–Ca": 3.96}, "neighbours": {"Ba": "8 Ca at 3.96 to 4.66 Å and 4 Ba (2 at 4.29 and 2 at 4.52 Å)", "Ca1": "6 Ca (4 at 3.84 and 2 at 4.04 Å) and 6 Ba (2 at 4.39 and 4 at 4.66 Å)", "Ca2": "6 Ca at 3.78 to 4.24 Å and 5 Ba (1 at 3.96, 2 at 4.05 and 2 at 4.57 Å)"}, "lowest_mixture_of_other_formulas": [{"formula": "Ca", "share_of_atoms": 0.6}, {"formula": "Ba", "share_of_atoms": 0.4}], "energy_above_that_mixture_meV_per_atom": 62}, "notes_on_the_results": {"notes": ["Only some starts reach its moments, and DFT often gives such a metal moments that the real one lacks, so this one's may not be real."]}, "run_times": {"relaxation_and_ground_state": ["The learned potential PET-MAD, first guess at the structure, which DFT may not use (10 atoms): 11 s on 4 vCPUs (AMD EPYC).", "r²SCAN single point, 5 runs (10 atoms): from 14 s (72 k-points, light settings) to 60 s (16 k-points, spin-polarised) on 4 vCPUs (AMD EPYC), summing to 3.3 min.", "r²SCAN single point, 5 runs (spin-polarised, light settings): from 21 s to 66 s (both of those: 10 atoms, 72 k-points) on 16 vCPUs (AMD EPYC), summing to 3.0 min.", "r²SCAN relaxation, 4 runs (10 atoms): from 9 s (192 k-points, 3 steps) to 1.9 min (80 k-points, spin-polarised, 7 steps) on 16 vCPUs, summing to 4.1 min.", "r²SCAN single point with band energies (10 atoms, 240 k-points, bands at 106 k-points, spin-polarised): 83 s on 16 vCPUs (AMD EPYC).", "Together these used 2.5 vCPU-hours."]}}